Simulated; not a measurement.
{"material": "amorphous Hf₉₄Mg₆ oxide", "family": "amorphous high-κ oxides", "design": {"base": "Hf", "second": "Mg", "second_percent": 6, "third": null, "third_percent": 0, "fourth": null, "fourth_percent": 0, "nitrogen": 0}, "nominal_atomic_percent": {"Hf": 31.97, "Mg": 2.04, "O": 65.99}, "method": "One cell of this glass, which learned potentials quenched from the melt and DFT then relaxed. One cell's values scatter about the glass's. Springs kept the hot anions from pairing. So fast a quench leaves more disorder than a real glass has, and the composition may really crystallise or unmix. VASP then calculated the cells in r²SCAN+rVV10 at one k-point, without spin. A cell counts as relaxed if no force is over 0.15 eV/Å. A learned potential proposes how the ions follow a strain or a field, and directions in which it slides are pinned. That can leave one cell's modulus a fifth too high. The moduli are Voigt's averages, an upper bound. Neighbours are counted within 1.32 times the cation's usual distance to its three nearest anions, and their means are over the cations. The mean bond length averages each kind of bond's median. The formation energy is from the elements' crystals and molecules, whose runs had their own cutoff and k-meshes, with no correction. The electrons' responses are plain r²SCAN's. The spectrum is of independent electrons on a finer mesh, with the empty bands raised by HSE06's shift. Tauc's line is fitted where α is 30,000 to 200,000 per cm, and no gap is given where it ends well below the cells' lowest transitions. The index is at 633 nm, from ε∞ in a finite field, with that spectrum's dispersion.", "check_against_measurements": {"summary": "Against measurements on dense films and bulk glasses of oxides and oxynitrides, this method's mean error, and its root-mean-square error in a change, were: density 1% low and 5% (45 cases); Young's modulus 18% low and 21% (29 cases); index 1% high and 3% (34 cases); dielectric constant κ 3% low and 37% (76 cases); Tauc gap 13% low and 23% (31 cases, and 1 with no value). Over amorphous materials of all sorts, they were 1% high and 2% for 50 bond lengths, and 1% high and 13% for 53 coordination numbers. No formation energy or thermal conductivity was compared.", "properties": {"density": {"bar": "met", "least_change_taken_as_resolved": "12%"}, "Young's modulus": {"bar": "missed, with an error in a change of 21% (23% among films), against a bar of 11% and 64% for predicting no change", "least_change_taken_as_resolved": "26%"}, "refractive index": {"bar": "missed, with an error in a change of 4.1% among films, against a bar of 3.5% and 19% for predicting no change", "least_change_taken_as_resolved": "7%"}, "dielectric constant κ": {"bar": "missed, with an error in a change of 37% (45% among films), against a bar of 15% and 90% for predicting no change", "least_change_taken_as_resolved": "57%"}, "Tauc gap": {"bar": "missed, with an error in a change of 23%, against a bar of 9% and 39% for predicting no change", "least_change_taken_as_resolved": "26%"}, "mean bond length": {"bar": "missed, with an error in a change of 2.7% among films, against a bar of 2% and 22% for predicting no change", "least_change_taken_as_resolved": "4%"}, "mean coordination number": {"bar": "missed, with an error in a change of 13% (15% among films), against a bar of 10% and 69% for predicting no change", "least_change_taken_as_resolved": "17%"}}}, "atoms_in_the_cell": {"Hf": 32, "Mg": 2, "O": 66}, "density_g_per_cm3": 8.902, "youngs_modulus_gpa": 144.22, "mean_coordination": 6.294, "mean_bond_length_angstrom": 2.096, "formation_energy_ev_per_atom": -3.673, "static_dielectric_constant": 16.471, "refractive_index": 2.039, "tauc_gap_ev": 5.589, "bulk_modulus_gpa": 130.836, "shear_modulus_gpa": 54.783, "electronic_dielectric_constant": 4.04, "hse06_gap_between_levels_at_gamma_ev": 5.54, "failures": [], "structure_from_the_learned_potential": {"cubic_cell_side_angstrom": 10.866, "positions_angstrom": {"Hf": [[2.191, 8.541, 3.317], [7.457, 0.273, 9.4], [0.145, 2.977, 2.033], [10.546, 3.276, 9.132], [1.888, 8.274, 0.056], [1.124, 0.545, 0.147], [2.098, 2.431, 6.823], [8.818, 5.616, 3.331], [7.43, 8.363, 1.131], [5.195, 1.552, 7.194], [4.952, 4.732, 7.068], [5.996, 9.319, 6.676], [10.436, 8.664, 5.33], [3.73, 2.504, 0.774], [2.327, 5.463, 8.87], [4.414, 1.007, 3.959], [8.022, 3.367, 7.331], [6.597, 3.997, 4.343], [3.41, 10.384, 8.893], [10.246, 3.208, 5.226], [6.906, 1.95, 1.887], [8.003, 6.966, 7.354], [2.957, 7.524, 6.391], [4.556, 9.681, 1.499], [9.545, 5.809, 10.468], [4.993, 6.93, 3.643], [5.128, 7.458, 9.631], [10.521, 8.537, 8.653], [9.652, 10.865, 2.997], [2.835, 5.673, 1.439], [9.485, 0.429, 6.969], [3.056, 4.101, 4.104]], "Mg": [[7.011, 3.306, 10.186], [10.359, 7.875, 2.077]], "O": [[9.06, 9.246, 1.78], [1.545, 3.674, 8.263], [5.234, 0.127, 5.66], [7.458, 10.78, 7.25], [3.136, 0.763, 7.408], [9.058, 1.866, 8.474], [7.819, 0.512, 2.804], [5.612, 3.109, 0.624], [9.189, 10.059, 9.057], [1.462, 9.773, 9.566], [3.659, 10.002, 3.439], [6.61, 9.777, 0.024], [6.372, 6.919, 0.119], [4.864, 7.899, 5.477], [6.476, 8.033, 8.273], [8.672, 2.047, 5.888], [4.056, 3.146, 7.804], [1.751, 2.079, 1.245], [10.198, 3.799, 0.413], [1.749, 4.404, 2.525], [6.59, 2.296, 8.557], [1.445, 3.71, 5.28], [4.015, 9.025, 10.455], [10.822, 7.862, 10.646], [5.401, 10.835, 8.578], [7.523, 8.26, 5.96], [0.318, 9.318, 3.331], [3.004, 6.688, 10.489], [1.635, 8.606, 5.359], [4.002, 8.754, 7.713], [3.79, 7.716, 2.046], [2.989, 4.225, 10.853], [3.625, 2.334, 5.347], [0.312, 1.654, 6.476], [10.413, 0.909, 1.303], [8.871, 7.22, 9.193], [9.787, 7.189, 4.002], [4.844, 4.961, 5.003], [0.613, 1.579, 9.488], [10.494, 1.822, 3.683], [8.492, 4.382, 9.434], [5.995, 2.196, 3.777], [4.56, 5.762, 8.784], [2.205, 9.783, 1.353], [10.866, 9.781, 7.082], [6.93, 5.272, 7.345], [3.541, 2.564, 2.879], [1.693, 7.328, 8.181], [9.947, 4.022, 7.222], [4.329, 5.179, 2.612], [7.694, 1.568, 0.05], [9.424, 10.348, 5.034], [5.043, 0.732, 1.86], [0.381, 5.368, 9.602], [6.817, 6.035, 3.635], [3.293, 0.877, 10.447], [9.949, 7.422, 6.927], [2.923, 6.752, 4.275], [8.925, 6.518, 1.437], [6.036, 8.606, 2.523], [8.398, 4.508, 5.159], [10.308, 4.338, 3.436], [7.709, 3.713, 2.594], [6.199, 3.13, 6.221], [3.037, 5.549, 6.827], [1.351, 7.201, 1.841]]}}, "structure_relaxed_by_dft": {"cubic_cell_side_angstrom": 10.834, "positions_angstrom": {"Hf": [[2.189, 8.524, 3.307], [7.422, 0.29, 9.364], [0.144, 2.964, 2.035], [10.507, 3.254, 9.118], [1.888, 8.239, 0.052], [1.118, 0.533, 0.159], [2.09, 2.418, 6.805], [8.794, 5.604, 3.31], [7.417, 8.327, 1.124], [5.179, 1.535, 7.159], [4.937, 4.7, 7.046], [5.987, 9.285, 6.644], [10.404, 8.643, 5.31], [3.719, 2.479, 0.776], [2.334, 5.41, 8.858], [4.39, 1.01, 3.942], [7.991, 3.364, 7.319], [6.589, 3.981, 4.331], [3.385, 10.348, 8.859], [10.216, 3.221, 5.215], [6.882, 1.944, 1.883], [7.988, 6.942, 7.324], [2.942, 7.486, 6.38], [4.572, 9.644, 1.48], [9.528, 5.798, 10.44], [4.993, 6.908, 3.633], [5.094, 7.441, 9.58], [10.493, 8.509, 8.625], [9.614, 0.004, 2.997], [2.838, 5.659, 1.434], [9.453, 0.436, 6.939], [3.045, 4.11, 4.098]], "Mg": [[6.98, 3.314, 10.162], [10.335, 7.859, 2.066]], "O": [[9.046, 9.235, 1.74], [1.536, 3.639, 8.263], [5.207, 0.114, 5.633], [7.406, 10.785, 7.22], [3.118, 0.74, 7.36], [9.015, 1.853, 8.455], [7.77, 0.485, 2.799], [5.593, 3.122, 0.645], [9.129, 10.014, 9.011], [1.44, 9.736, 9.533], [3.659, 9.964, 3.421], [6.549, 9.75, 0.052], [6.344, 6.904, 0.103], [4.844, 7.869, 5.465], [6.476, 8.017, 8.241], [8.636, 2.058, 5.867], [4.031, 3.12, 7.792], [1.748, 2.083, 1.228], [10.167, 3.801, 0.413], [1.747, 4.393, 2.517], [6.558, 2.303, 8.539], [1.44, 3.706, 5.276], [3.985, 8.998, 10.423], [10.78, 7.819, 10.621], [5.37, 10.811, 8.568], [7.517, 8.239, 5.92], [0.311, 9.303, 3.318], [3.029, 6.668, 10.452], [1.633, 8.573, 5.341], [4.008, 8.702, 7.71], [3.777, 7.7, 2.036], [2.978, 4.211, 10.808], [3.623, 2.334, 5.339], [0.3, 1.646, 6.457], [10.374, 0.929, 1.305], [8.843, 7.194, 9.16], [9.765, 7.175, 3.985], [4.841, 4.956, 4.986], [0.594, 1.543, 9.451], [10.468, 1.814, 3.684], [8.467, 4.372, 9.397], [5.974, 2.19, 3.767], [4.562, 5.727, 8.754], [2.181, 9.76, 1.344], [0.0, 9.756, 7.06], [6.907, 5.26, 7.324], [3.522, 2.561, 2.873], [1.703, 7.309, 8.168], [9.92, 4.013, 7.209], [4.331, 5.166, 2.6], [7.668, 1.573, 0.05], [9.383, 10.325, 5.019], [5.009, 0.746, 1.84], [0.398, 5.355, 9.581], [6.803, 6.008, 3.616], [3.278, 0.867, 10.405], [9.936, 7.393, 6.9], [2.914, 6.709, 4.262], [8.885, 6.513, 1.43], [6.034, 8.565, 2.525], [8.385, 4.516, 5.151], [10.288, 4.334, 3.429], [7.715, 3.694, 2.593], [6.177, 3.119, 6.202], [3.028, 5.507, 6.811], [1.354, 7.173, 1.834]]}}, "run_times": ["melt and quench on the learned potential PET-MAD-S 1.6 (with VASP's single points, to correct its pressure), 6 runs (100 atoms): 6,695 to 9,202 s each on 4 vCPUs (AMD EPYC).", "r²SCAN+rVV10 relaxation in VASP, 6 runs (100 atoms): 271 to 795 s each on 16 vCPUs (AMD EPYC, Intel Xeon).", "r²SCAN response to a field in VASP, 4 runs (100 atoms): 1,094 to 3,861 s each on 16 vCPUs (AMD EPYC).", "r²SCAN+rVV10 force constants in VASP, 4 runs (100 atoms): 610 to 1,038 s each on 16 vCPUs (AMD EPYC).", "r²SCAN+rVV10 elastic constants in VASP, 6 runs (100 atoms): 793 to 1,322 s each on 16 vCPUs (AMD EPYC, Intel Xeon).", "HSE06 levels in VASP, 4 runs (100 atoms): 163 to 388 s each on 16 vCPUs (AMD EPYC, Intel Xeon).", "r²SCAN optical spectrum in VASP, 4 runs (100 atoms): 572 to 1,087 s each on 16 vCPUs (AMD EPYC)."]}